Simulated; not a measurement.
{"formula": "In2AsP", "space_group": "R3m", "property": "point defect", "of": {"defect": "P on In's site", "site": ["In", "3a", 0, 0, 0]}, "method": {"name": "HSE06 supercell at one k-point, with the atoms held where r²SCAN+rVV10 left them after a search in PBEsol, and corrected for its size", "program": "VASP 6.6.1, with our DFT code for the band gap and the permittivities, and pydefect 0.10.1 for the correction", "known_error": "This sort of defect wasn't checked systematically, but donors' levels deeper than 0.1 eV were 0.3 eV from measured ones on average, and anion vacancies' 0.5 eV."}, "notes": ["Only the nearest neighbours are listed, so longer bonds may be left out.", "A shallow level's depth isn't the hybrid's own, since the model takes its mass and permittivity from the study in r²SCAN."], "caution": "Some of these results are doubtful; see the notes after them.", "structure": {"cell": {"a": 4.23, "c": 20.728}, "sites": [["In", "3a", 0, 0, 0], ["In", "3a", 0, 0, 0.4955], ["As", "3a", 0, 0, 0.6224], ["P", "3a", 0, 0, 0.1231]], "relaxed_in": "r²SCAN+rVV10", "starting_structure": "a calculated one from the Alexandria database"}, "values": {"host_band_gap_eV": 0.83, "stable_charges": [2, 1, 0], "transition_levels": [{"charges": "+2/+1", "above_valence_band_eV": 0.81, "below_conduction_band_eV": 0.02, "kind": "shallow donor"}, {"charges": "+1/0", "above_valence_band_eV": 0.83, "below_conduction_band_eV": 0.0, "kind": "shallow donor"}]}, "ground_state": {"method": "r²SCAN+rVV10", "program": "our DFT code", "energy_above_hull_meV_per_atom": 6, "magnetic_order": "none"}, "notes_on_the_results": {"notes": ["Charges from +2 to −2 were calculated, in a supercell of 48 atoms whose images lie 11.2 Å apart. There, at one mean-value k-point, away from Γ, VASP relaxed 21 defect structures with PBEsol, and then, with r²SCAN+rVV10, the best at each charge that the defect held. A relaxation stops, often at its first step in the second functional, once it is predicted to gain under 4 meV more in the first or 8 meV in the second, and that gain is counted. One that runs out of steps may have up to 50 meV left. The size correction (after Kumagai and Oba) uses a static permittivity of 13.9 to 14.0 by axis. Across a direct gap of only 0.54 eV that permittivity may be too large, and so the correction too small. Of two sites it is on the one that is lowest at a charge of +2, by 0.50 eV in PBEsol. Its other charges were started only there, and on another site its levels may differ.", "VASP then ran HSE06 on three of the defect's structures and on the perfect cell, with the atoms held. Those are the states that were stable in r²SCAN or might become so, and the hybrid hasn't tested any other charge. The valence-band top is the perfect cell's highest level, moved by r²SCAN's step from its k-point to the true top, and the gap of 0.8 eV is HSE06's by our DFT code.", "As the Fermi level rises through the gap, the defect's charge goes from +2 to +1, then 0. (+2/+1) is shallow: no deeper state of its electron was found, and a hydrogen-like model with a calculated band mass of 0.069 free-electron masses binds it by roughly 0.019 eV. (+1/0) is shallow: no deeper state of its electron was found, and a hydrogen-like model with a calculated band mass of 0.069 free-electron masses binds it by under 0.01 eV. No negative state was found to be stable in the gap.", "Counting from the valence-band top, the study from r²SCAN+rVV10's energies, in the same gap, has (+2/+1) at 0.73 eV; (+1/0) at 0.79 eV.", "At a charge of +2, it has 1 P at 2.23 Å and 3 As at 2.37 Å, where In had 1 P at 2.55 Å and 3 As at 2.61 Å.", "Another form of this crystal is 4 meV per atom lower, so this one may be unstable to a distortion that this supercell can't hold.", "The remaining notes are on the crystal's structure and ground state.", "At its size, the gap in r²SCAN+rVV10 is typically 20 to 40% too narrow, by our tests, and can be under half the real one."]}, "run_times": {"this_property": ["Our DFT code, r²SCAN single point, 2 runs (4 atoms): 6 s (108 k-points) and 7 s (392 k-points) on 4 vCPUs (AMD EPYC).", "Our DFT code, r²SCAN single point with band energies, 5 runs (4 atoms): from 6 s (242 k-points, bands at 19 k-points) to 13 s (242 k-points, bands at 150 k-points) on 4 vCPUs (AMD EPYC), summing to 38 s.", "Our DFT code, HSE06 single point with band energies (4 atoms, 196 k-points, bands at 2 k-points): 26 s on 16 vCPUs (AMD EPYC).", "Our DFT code, r²SCAN DFPT Γ-point phonons, permittivity and Born charges with their ground state (4 atoms, 392 k-points, further k-points of its own for the field's response): 47 s on 16 vCPUs (AMD EPYC).", "pydefect, finite-size charge corrections, 21 runs: 2 to 4 s each on 4 vCPUs (AMD EPYC), summing to 52 s.", "Its runs, timed or not, include those on the perfect crystal, and the semilocal search for the defect's structures."]}}